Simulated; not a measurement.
{"formula": "Sr2Au4In3Bi", "space_group": "P-4m2", "property": "relaxed structure and formation energy", "method": {"name": "r²SCAN", "program": "dft", "known_error": "On alloys and other crystals with few anions or none in our tests, it missed measured formation enthalpies by 0.05 eV per atom and volumes by 1.5% on average. Its competing phases and elements may have used any of our builds. Put on one zero, their energies agreed within 0.13 meV per atom in nine of ten, but about one magnetic run in fifty ended in another state."}, "notes": ["A learned potential took the relaxation's first steps, and DFT finished it. No distortion of lower symmetry was looked for, except any that an order of spins or orbitals brings, so the crystal may be unstable against one.", "The values with spin–orbit coupling rest on a further run, with no atom moved. All the others leave it out.", "The hull is built from a list of measured and predicted phases of these elements, in the same method. Most of those were relaxed by a learned potential and then loosely by DFT, which in a few left the potential's cell as it was.", "In our tests the cohesive energies of 22 transition metals missed by 0.4 eV per atom on average, and a compound carries its elements' errors in proportion.", "Without spin–orbit coupling, which lowers free atoms of Tl, Pb, Bi and Po, the cohesive energy is too high.", "The states at the Fermi level are averaged over about 0.1 eV.", "A label such as Au1 counts that element's sites, in the structure's order.", "Our list of phases has no other structure of this formula, so none was compared."], "values": {"formation_energy_eV_per_atom": -0.57, "energy_above_hull_meV_per_atom": 77, "cohesive_energy_eV_per_atom": 3.25, "band_gap_eV": 0.0, "states_at_fermi_level_per_eV_per_atom": 0.45, "unenhanced_sommerfeld_coefficient_mJ_per_K2_per_mol_of_atoms": 1.06, "density_g_per_cm3": 9.71, "volume_Å3_per_atom": 25.92, "magnetic_order": "none", "formation_energy_with_spin_orbit_eV_per_atom": -0.567, "band_gap_with_spin_orbit_eV": 0.0, "states_at_fermi_level_with_spin_orbit_per_eV_per_atom": 0.44, "dimensions_of_bonding": 3, "is_polar": false, "nearest_neighbours_Å": {"Au–In": 2.67, "Au–Bi": 2.91, "Sr–Au": 3.61}, "neighbours": {"Sr": "8 Au (4 at 3.61 and 4 at 3.62 Å), 6 In (4 at 3.62 and 2 at 3.84 Å) and 2 Bi at 3.84 Å", "Au1 and Au2": "4 In at 2.75 Å, 4 Au at 3.37 Å and 4 Sr at 3.61 Å", "Au3": "3 In (1 at 2.67 and 2 at 2.91 Å), 2 Bi at 2.91 Å and 4 Sr at 3.62 Å", "In1": "4 Au at 2.91 Å, 4 Bi at 3.37 Å and 4 Sr at 3.84 Å [distorted cuboctahedron]", "In2": "5 Au (1 at 2.67 and 4 at 2.75 Å) and 4 Sr at 3.62 Å", "Bi": "4 Au at 2.91 Å, 4 In at 3.37 Å and 4 Sr at 3.84 Å [distorted cuboctahedron]"}, "lowest_mixture_of_other_formulas": [{"formula": "SrAu3In3", "space_group": "Pmmn", "share_of_atoms": 0.7, "formation_energy_eV_per_atom": -0.562, "structure_is_from": "the Materials Project"}, {"formula": "SrAuBi", "space_group": "P6_3/mmc", "share_of_atoms": 0.3, "formation_energy_eV_per_atom": -0.846}], "energy_above_that_mixture_meV_per_atom": 77}, "structure": {"cell": {"a": 4.76, "c": 11.442}, "sites": [["Sr", "2g", 0, 0.5, 0.2369], ["Au", "1a", 0, 0, 0], ["Au", "1b", 0.5, 0.5, 0], ["Au", "2g", 0, 0.5, 0.6468], ["In", "1c", 0.5, 0.5, 0.5], ["In", "2g", 0, 0.5, 0.8804], ["Bi", "1d", 0, 0, 0.5]], "relaxed_in": "r²SCAN", "before_relaxation": {"source": "a calculated one from the Alexandria database", "space_group": "P-4m2", "cell": {"a": 4.861, "c": 11.349}, "sites": [["Sr", "2g", 0, 0.5, 0.2344], ["Au", "1a", 0, 0, 0], ["Au", "1b", 0.5, 0.5, 0], ["Au", "2g", 0, 0.5, 0.6444], ["In", "1c", 0.5, 0.5, 0.5], ["In", "2g", 0, 0.5, 0.8818], ["Bi", "1d", 0, 0, 0.5]]}}, "notes_on_the_results": {"notes": ["The formation energy is relative to fcc Sr (ferromagnetic in r²SCAN, unlike the real metal; the moments lower that metal by about 8 meV per Sr atom), fcc Au, tetragonal In and rhombohedral Bi.", "No lower state came from starting with parallel spins."]}, "run_times": {"relaxation_and_ground_state": ["The learned potential PET-MAD, first guess at the structure, which DFT may not use (10 atoms): 13 s on 4 vCPUs (AMD EPYC).", "r²SCAN single point, 5 runs (10 atoms): from 18 s (128 k-points, light settings) to 46 s (384 k-points) on 4 vCPUs (AMD EPYC), summing to 2.4 min.", "r²SCAN relaxation, 2 runs (10 atoms): 16 s (144 k-points, 7 steps) and 18 s (384 k-points, 5 steps) on 16 vCPUs (AMD EPYC).", "r²SCAN single point with band energies (10 atoms, 192 k-points, bands at 101 k-points): 21 s on 16 vCPUs (AMD EPYC).", "r²SCAN single point with density of states (10 atoms, 72 k-points, 576-point k-mesh for the density of states): 48 s on 4 vCPUs (AMD EPYC).", "r²SCAN+SOC single point with density of states (10 atoms, 72 k-points, 576-point k-mesh for the density of states): 37 s on 16 vCPUs (AMD EPYC).", "Together these used 38 vCPU-minutes."]}}